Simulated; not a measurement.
{"formula": "Mg2GaPN4", "space_group": "Pmn2_1", "property": "point defect", "of": {"defect": "O on N's site", "site": ["N", "2a", 0, 0.6553, 0.667]}, "method": {"name": "r²SCAN supercell at one k-point, searched from several starting structures in PBEsol, relaxed in VASP, given its energies by single points in our DFT code, corrected for its size, and set against HSE06's band edges", "program": "VASP 6.6.1 for the supercells' structures, with our DFT code for their energies, our DFT code for the band edges and the permittivity, and pydefect 0.10.1 for the correction", "known_error": "Twenty donors' levels were 0.15 eV from measured ones on average, but the seven deeper than 0.1 eV were 0.4 off and the worst 1.4; formation energies were 0.5 eV off for Schottky and Frenkel pairs, nearly all in halides, and a like calculation of neutral oxygen vacancies was 0.8 eV off. All those tests but the oxygen vacancies' had VASP's energies for the supercells, and not our DFT code's. The cells weren't relaxed again in our DFT code, which would usually change the energies only slightly."}, "notes": ["The remaining notes are on the crystal's structure and ground state.", "The gap in r²SCAN is typically 20 to 30% too narrow, by our tests."], "caution": "Some of these results are doubtful; see the notes after them.", "structure": {"cell": {"a": 6.144, "b": 5.633, "c": 5.075}, "sites": [["Mg", "4b", 0.2479, 0.171, 0], ["Ga", "2a", 0, 0.3542, 0.4933], ["P", "2a", 0, 0.6644, 0.9904], ["N", "2a", 0, 0.3924, 0.1112], ["N", "2a", 0, 0.6553, 0.667], ["N", "4b", 0.2226, 0.8126, 0.089]], "relaxed_in": "r²SCAN", "starting_structure": "a calculated one from the Alexandria database"}, "values": {"host_band_gap_eV": 4.05, "stable_charges": null, "transition_levels": [{"charges": "+1/0", "above_valence_band_eV": null, "below_conduction_band_eV": null}, {"charges": "0/-1", "above_valence_band_eV": null, "below_conduction_band_eV": null}], "formation_energy_with_fermi_level_at_valence_band_top_eV": {"+1": -1.04, "0": null, "-1": 6.45}, "formation_energy_with_fermi_level_in_mid_gap_eV": 0.98, "growth_for_these_energies": {"favours_the_defect": "most", "chemical_potentials_from_elements_at_0_K_eV": {"O": -4.5, "N": -1.03}, "in_equilibrium_with": ["the phases into which the crystal would decompose, in its place", "N₂ gas at 1000 K and 1 bar", "solid GaN from the Materials Project", "solid Mg₂PN₃ from the Materials Project", "solid GaP from the Materials Project", "solid MgO from the Materials Project"]}, "unpaired_electrons": {"+1": 0, "0": 1, "-1": 0}}, "ground_state": {"method": "r²SCAN", "program": "our DFT code", "energy_above_hull_meV_per_atom": 34, "magnetic_order": "none"}, "notes_on_the_results": {"notes": ["Charges from +1 to −1 were calculated, in a supercell of 64 atoms whose images lie 9.8 Å apart. There, at one mean-value k-point, away from Γ, VASP relaxed 14 defect structures with PBEsol, and then, with r²SCAN, the best at each charge that the defect held. A relaxation stops, often at its first step in the second functional, once it is predicted to gain under 4 meV more in the first or 8 meV in the second, and that gain is counted. One that runs out of steps may have up to 50 meV left. The size correction (after Kumagai and Oba) uses a static permittivity of 7.3 to 9.7 by axis. Of three sites it is on the one that is lowest at a charge of +1, by 0.10 and 0.23 eV in PBEsol. Its other charges were started only there, and on another site its levels may differ.", "Aligned by the mean electrostatic potential, HSE06's valence-band top lies 0.68 eV below r²SCAN's, and its conduction-band bottom 0.24 eV above r²SCAN's, whose gap is 3.13 eV with the supercell's settings. Unless it is said below, a deep level stays put while those edges move, so its depth changes by that edge's shift.", "The formation energies and levels are from single points in our DFT code with r²SCAN, at the same k-point, on the structures that VASP relaxed: the perfect cell's and the defect's at charges of +1 and −1, and also as the trapped electron distorts it. The elements' energies are our DFT code's too, as the chemical potentials are. The structures, the spins, the orbitals that decide which states count and the relaxation that follows a capture are VASP's. So are r²SCAN's own gap and band edges above.", "At a charge of +1, it has 1 P at 1.69 Å, 1 Ga at 2.03 Å and 2 Mg at 2.05 Å, where N had 1 P at 1.64 Å, 1 Ga at 1.91 Å and 2 Mg at 2.02 Å. At a charge of −1, it has 1 P at 1.58 Å and 2 Mg at 1.96 Å, where N had 1 P at 1.64 Å, 1 Ga at 1.91 Å and 2 Mg at 2.02 Å (of which 1 Ga is now 2.86 Å away), and lies 1.0 Å off the site. At a charge of 0 the defect has the localised electron. 45% of its orbital is on one Ga, with 29% in all on three N and 11% on one O nearby. The Ga's 3 bonds to N, of 1.93 to 1.96 Å, lengthen by between 0.07 and 0.12 Å, and its bond to O, of 2.03 Å, lengthens by 0.46 Å.", "These energies put the crystal 34 meV per atom above its competing phases of other formulas, so it is taken as level with them, which narrows the chemical potentials' range or fixes them.", "The following capture's numbers are only for information, and aren't settled, since the energy of one of its two charges isn't. At a charge of 0 the defect can capture a hole from the valence-band top, which frees 3.65 eV. The atoms then move, by 2.7 amu^½ Å in mass-weighted distance, and give 1.47 eV to phonons, so the emission peaks at 2.18 eV. Of that relaxation, 0.24 eV is the correction for the cell's size, mostly for the ions' polarisation beyond it. The motion and its forces are only those within the cell. By the forces that set off that motion, the phonons' mean energy is 57 meV, and so the Huang–Rhys factor is 26. That makes the band 0.68 eV wide at half its height in the cold, and 0.76 eV at 300 K. The two states' parabolas cross 0.81 eV up, which is the classical barrier to capture without light. Any error in HSE06's gap passes into these energies.", "At a charge of 0 the electron is loosely trapped. In our tests such ones came out up to 1.1 eV deeper than in HSE06, so that charge's energy and levels aren't settled.", "These numbers aren't settled, and are only for information. The charges that came out stable are +1, 0 and −1. With the Fermi level at the valence-band top, the formation energy came out at 2.61 eV at a charge of 0. A localised carrier's energy is from an orbital of the distorted cell without it, and moves with its band edge from r²SCAN to HSE06. Counted from the valence-band top, the runs put the level (+1/0) at 3.65 eV and the level (0/−1) at 3.84 eV.", "N₂ and O₂ are taken as no richer than at 1000 K and 1 bar, and all else is at 0 K. With the Fermi level less than 1.04 eV above the valence-band top its energy is below zero, so it would form until it had pushed the Fermi level back.", "Only the nearest neighbours are listed, so longer bonds may be left out. HSE06 often makes so wide a gap too narrow, by a few tenths of an eV or, in the widest, by over 2 eV, so levels may lie further from one edge or both than is given, and one just inside the true gap may be missed. The edges' error also passes into the formation energies of charged states, and of those with a shallow or localised carrier."]}, "run_times": {"this_property": ["Our DFT code, r²SCAN single point, 5 runs: from 14 s (64 atoms, 1 k-point, charged cell) to 21 s (64 atoms, 1 k-point) on 4 vCPUs (Intel Xeon), summing to 86 s.", "Our DFT code, HSE06 single point with band energies (16 atoms, 36 k-points, bands at 1 k-point): 40 s on 16 vCPUs (AMD EPYC).", "Our DFT code, r²SCAN single point with band energies, 2 runs (16 atoms, 108 k-points): 10 s (bands at 4 k-points) and 19 s (bands at 14 k-points) on 4 vCPUs (Intel Xeon).", "Our DFT code, r²SCAN DFPT Γ-point phonons, permittivity and Born charges with their ground state (16 atoms, 54 k-points, further k-points of its own for the field's response): 47 s on 16 vCPUs (AMD EPYC).", "pydefect, finite-size charge corrections, 18 runs: 2 to 3 s each on 4 vCPUs (AMD EPYC), summing to 48 s.", "Its runs, timed or not, include those on the perfect crystal, and any on an element, but not those behind its hull of competing phases."]}}